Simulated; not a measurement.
{"material": "amorphous Ta₀.₈Y₀.₂O₂.₃ on 4H-SiC", "family": "amorphous insulators on GaN and silicon carbide", "design": {"channel": "4H-SiC", "host": "Ta", "guest": "Y", "share": 0.2, "nitrogen": 0}, "what": "band alignment of amorphous Ta₀.₈Y₀.₂O₂.₃ on 4H-SiC(0001)", "method": "The line-up is the mean of 10 stacks in r²SCAN, and the insulator's edges are the median of 6 vibrating cells in dielectric-dependent PBE0. All were quenched with the learned potential PET-MAD. The channel's edges are HSE06's, with spin–orbit coupling. The code is our DFT code, but for the channel's lattice and spin–orbit shift and the permittivity, which are VASP's. The interfaces are abrupt, with no interlayer. A stack has a gap if r²SCAN gives it over 0.3 eV at its one k-point. The others are averaged in, and the barriers are unsound if they are the majority. The optical permittivity is from r²SCAN in VASP.", "check_against_measurements": {"summary": "Barriers for holes were compared with 18 photoemission values from three groups, mostly of simple oxides on GaN. A change of insulator within one group's values was 0.63 eV off, against 1.03 eV for predicting no change, but among the metal oxides alone it was hardly better than predicting no change. Barriers for electrons failed the same check (1.6 eV off, no better than no change), and oxynitrides, the interface's own dipole and the other properties are unchecked.", "properties": {"barrier for holes": {"bar": "missed, with an error in a change of 0.63 eV, where 0.5 was allowed and predicting no change gives 1.03", "least_change_taken_as_resolved": "0.65 eV"}}, "failed": {"barrier for electrons": "an error in a change of 1.63 eV, against a bar of 0.50 and 1.60 for predicting no change"}}, "known_limit": "Against 12 measured cases on GaN and SiC, ten of this method's conduction edges were within about 0.8 eV, as often high as low. MgO's was about 3 eV too low, and that of an oxide of Al and Ti 1.5 eV too high. So a change in the barrier for electrons between insulators was no better than predicting none.", "caveats": ["By our own rule, a cell is partly crystallised if its cations' strongest Bragg peak is over half a perfect crystal's. Glassy ones have 0.15 to 0.4 of it, and some lie between.", "The hybrid's gaps of these glasses can miss those of real films by about 2 eV either way. Silica's is 9.9 eV against a measured 8.9 (Afanas'ev and Stesmans, 2000), and MgO's barriers on GaN are 2.3 eV for holes and 0.1 for electrons, against a measured 1.2 and 2.8 (Supardan and colleagues, 2019)."], "percent_of_stacks_with_a_gap": 100.0, "channel_gap_ev": 3.137, "values": {"electron_barrier_ev": 0.259, "hole_barrier_ev": 2.173, "insulator_gap_ev": 5.57, "density_g_cm3": 7.007, "optical_permittivity": 3.989}, "standard_errors_of_sampling": {"electron_barrier_ev": 0.127, "hole_barrier_ev": 0.135, "insulator_gap_ev": 0.098, "density_g_cm3": 0.1, "optical_permittivity": 0.059}, "partly_crystallised_but_counted_with_the_rest": {"stacks": "0 of 10", "cells_of_the_glass": "0 of 6"}, "definitions": "The barrier for holes is the channel's valence edge less the insulator's, and that for electrons is the insulator's conduction edge less the channel's. By our own rule, the glass's valence edge passes over one filled level for every 20 anions, which in oxides usually puts it 0.2 to 0.7 eV under the highest, and with nitrogen can put it further. Its conduction edge passes over up to as many empty levels that are spread over fewer than ten atoms.", "run_times": ["r²SCAN and HSE06 on the channel's crystal in our DFT code (8 atoms): 8 s on 16 vCPUs (Intel Xeon).", "melt, quench and vibrations of the glass with PET-MAD, 6 runs (99 atoms): 1,159 to 2,492 s each on 4 vCPUs (AMD EPYC, Intel Xeon).", "r²SCAN relaxation of the glass in our DFT code, 6 runs (99 atoms): 208 to 518 s each on 16 vCPUs (AMD EPYC, Intel Xeon).", "levels of the glass in our DFT code, once with HSE06 and twice with dielectric-dependent PBE0, 6 runs (99 atoms): 199 to 825 s each on 16 vCPUs (AMD EPYC, Intel Xeon).", "melt and quench of the insulator on the channel with PET-MAD, 10 runs (279 atoms): 1,349 to 1,879 s each on 16 vCPUs (AMD EPYC).", "r²SCAN relaxation of the stack in our DFT code, 10 runs (375 atoms): 204 to 418 s each on 16 vCPUs (AMD EPYC, Intel Xeon)."]}